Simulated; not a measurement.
{"formula": "RbBe2F5", "space_group": "C2", "property": "Seebeck coefficient against doping and temperature", "of": {"carriers": "holes"}, "method": {"name": "Boltzmann equation at a constant relaxation time, on r²SCAN's bands with spin–orbit coupling", "program": "The DFT code and BoltzTraP2 26.3.1", "known_error": "In our only tests with gaps over 1 eV in r²SCAN, on three oxides and TiCoSb, whose gaps reach 2.2 eV, it fell short of all 14 measured coefficients, typically by a third."}, "notes": ["BoltzTraP2 interpolated the bands from 270 k-points that symmetry leaves distinct, and misses further points near the edges by about 1 meV.", "Each mass is that of one parabolic band with as many holes and the same conductivity or Seebeck coefficient.", "The values without an axis are for grains of all orientations side by side. In so low a symmetry the axes are the conductivity's principal ones, which are found anew at each doping and temperature.", "While one sign of carrier conducts, the coefficient depends on how the relaxation time changes with energy, and not on its length. The second set of values has scattering in proportion to the density of states, which in doped crystals missed measurements by more, nearly always falling short, and sometimes had the wrong sign.", "Doping only moves the Fermi level in the static crystal's bands, which is crude at 10²¹ per cm³. Phonon drag and polarons are left out, and whether the crystal can be so doped or so heated isn't calculated.", "The remaining notes are on the crystal's structure and ground state.", "The gap of a halide in r²SCAN is typically 25 to 35% too narrow, by our tests."], "caution": "Some of these results are doubtful; see the notes after them.", "values": {"net_doping_per_cm3": [1e+18, 1e+19, 1e+20, 1e+21], "seebeck_coefficient_microvolt_per_K": {"300 K": [807, 609, 411, 221], "600 K": [880, 681, 483, 285], "900 K": [915, 717, 518, 320]}, "seebeck_coefficient_with_scattering_by_density_of_states_microvolt_per_K": {"300 K": [708, 510, 314, 134], "600 K": [824, 625, 427, 233], "900 K": [884, 686, 488, 292]}, "seebeck_coefficient_by_axis_microvolt_per_K": {"best conducting": {"300 K": [805, 607, 409, 218], "600 K": [870, 672, 473, 275], "900 K": [904, 706, 508, 309]}, "second": {"300 K": [806, 607, 410, 219], "600 K": [874, 676, 477, 279], "900 K": [908, 709, 511, 313]}, "third": {"300 K": [823, 625, 428, 242], "600 K": [932, 734, 536, 340], "900 K": [962, 764, 566, 367]}}, "conductivity_over_relaxation_time_1e18_per_ohm_m_s": {"300 K": [0.0031, 0.031, 0.3, 2.8], "600 K": [0.0017, 0.017, 0.17, 1.6], "900 K": [0.0012, 0.012, 0.12, 1.1]}, "conductivity_over_relaxation_time_by_axis_1e18_per_ohm_m_s": {"best conducting": {"300 K": [0.005, 0.05, 0.49, 4.5], "600 K": [0.0026, 0.026, 0.26, 2.5], "900 K": [0.0018, 0.018, 0.17, 1.7]}, "second": {"300 K": [0.0033, 0.033, 0.32, 3.0], "600 K": [0.0018, 0.018, 0.18, 1.7], "900 K": [0.0012, 0.012, 0.12, 1.2]}, "third": {"300 K": [0.00089, 0.0089, 0.088, 0.81], "600 K": [0.00067, 0.0067, 0.067, 0.66], "900 K": [0.00059, 0.0059, 0.059, 0.59]}}, "fermi_level_below_the_valence_band_top_eV": {"300 K": [-0.18, -0.12, -0.06, 0.01], "600 K": [-0.43, -0.31, -0.19, -0.07], "900 K": [-0.7, -0.52, -0.34, -0.16]}, "conductivity_mass_in_electron_masses": {"300 K": [9.2, 9.2, 9.3, 10], "600 K": [17, 17, 17, 17], "900 K": [24, 24, 24, 25]}, "seebeck_mass_in_electron_masses": {"300 K": [11, 11, 11, 11], "600 K": [9.9, 9.9, 9.9, 9.8], "900 K": [8.7, 8.7, 8.7, 8.6]}, "highest_power_factor_over_relaxation_time_1e10_W_per_m_K2_s": {"300 K": 14, "600 K": 13, "900 K": 12}, "doping_at_that_power_factor_per_cm3": {"300 K": 1e+21, "600 K": 1e+21, "900 K": 1e+21}, "seebeck_coefficient_at_that_power_factor_microvolt_per_K": {"300 K": 221, "600 K": 285, "900 K": 320}, "gap_of_these_bands_eV": 8.21}, "structure": {"cell": {"a": 8.184, "b": 4.474, "c": 6.157, "beta": 94.76}, "sites": [["Rb", "2a", 0, 0, 0], ["Be", "4c", 0.1657, 0.5839, 0.5885], ["F", "2b", 0, 0.7378, 0.5], ["F", "4c", 0.1622, 0.4804, 0.8179], ["F", "4c", 0.1967, 0.3265, 0.4248]], "relaxed_in": "r²SCAN", "starting_structure": "a calculated one from the Materials Project"}, "ground_state": {"method": "r²SCAN", "program": "dft", "energy_above_hull_meV_per_atom": 0, "magnetic_order": "none"}, "notes_on_the_results": {"notes": ["The holes are so heavy that they may hop rather than move in bands, which the calculation assumes.", "The bands have a gap of 8.21 eV, against a gap of 8.22 eV without spin–orbit coupling.", "Within 0.3 eV of their top, the valence bands have maxima at a point near k = (0.23, 0, 0.12) (2 valleys, in one spin–orbit branch), at a point near k = (1, 0.31, 0) (2 valleys, 0.03 eV lower), at Γ (one valley, 0.11 eV lower), at a point near k = (0.46, 0.35, −0.25) (2 valleys, 0.12 eV lower) and further off at other points. Here k is in the reciprocal axes of the conventional cell. Valleys with a barrier of under 15 meV between them count as one. Where the coupling parts the spins, a valley that is named for a point may lie beside it.", "The highest power factor is sought among the dopings of 10¹⁷ to 10²¹ per cm³ that give the coefficient the carriers' own sign, and leave the Fermi level within 0.5 eV of the gap. At 300, 600 and 900 K it is still rising at one of those limits.", "The remaining notes are on the crystal's structure and ground state.", "The crystal's relaxation began in space group P1 with 8 atoms in the primitive cell, and ended within 0.03 Å of the higher symmetry of space group C2."]}, "run_times": {"this_property": ["r²SCAN+SOC single point with band energies, 3 runs (8 atoms, 90 k-points): from 10 s (bands at 170 k-points) to 20 s (bands at 112 k-points) on 16 vCPUs, summing to 40 s.", "BoltzTraP2, band interpolation and Boltzmann transport (8 atoms, 16 bands, 270 irreducible k-points): 15 s on 4 vCPUs (Intel Xeon).", "BoltzTraP2, band interpolation and search for valleys (8 atoms, 16 bands, 270 irreducible k-points): 8 s on 4 vCPUs (Intel Xeon).", "Together these used 12 vCPU-minutes."]}}